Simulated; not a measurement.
{"material": "amorphous Sn₈₀Ga₂₀ oxide", "nominal_atomic_percent": {"Ga": 6.9, "O": 65.52, "Sn": 27.59}, "how_its_cells_were_made": "The learned potential PET-MAD-S 1.6 cooled 6 melts of about 100 atoms (starting temperature 3200 to 3500 K) at 71 to 76 K/ps, with its pressure corrected to DFT's, to 45% of their starting temperature, and then to 300 K in a few ps. VASP, in r²SCAN+rVV10 without spin, then relaxed each glass's atoms and volume at 0 K. Springs kept the hot anions from pairing. So fast a quench leaves more disorder than a real glass has, and the composition may really crystallise or unmix.", "cell": "Number 3 of 6. One cell's values scatter about the glass's.", "atoms_in_the_cell": {"Ga": 6, "O": 65, "Sn": 28}, "structure": {"method": "A learned potential's quench, last relaxed in r²SCAN+rVV10 by our DFT code.", "cubic_cell_side_angstrom": 10.865, "positions_angstrom": {"Ga": [[9.61, 7.72, 4.88], [3.98, 6.1, 3.35], [1.26, 7.16, 10.06], [7.84, 10.47, 3.58], [2.66, 1.21, 8.9], [7.07, 5.42, 7.8]], "O": [[4.02, 1.22, 2.88], [9.68, 0.17, 7.99], [10.76, 6.21, 5.1], [7.25, 0.94, 7.52], [4.83, 6.44, 8.76], [2.84, 4.01, 0.34], [6.19, 9.41, 8.87], [7.14, 10.17, 0.47], [4.93, 3.73, 9.14], [8.74, 5.7, 7.03], [1.48, 2.56, 2.18], [4.4, 7.32, 4.84], [0.57, 6.62, 0.92], [0.2, 4.02, 10.86], [1.67, 10.68, 8.15], [10.29, 0.38, 10.78], [10.41, 4.91, 2.58], [4.12, 9.98, 0.02], [6.69, 9.45, 6.16], [10.44, 6.07, 9.58], [4.4, 1.1, 8.28], [0.71, 8.24, 8.29], [3.88, 8.72, 7.77], [2.16, 1.22, 10.63], [3.56, 4.77, 6.48], [9.28, 10.29, 2.32], [2.72, 7.34, 2.46], [8.57, 3.55, 4.34], [6.65, 9.17, 3.42], [8.96, 2.84, 6.75], [1.52, 9.75, 5.03], [2.46, 2.89, 8.11], [5.81, 6.53, 3.0], [7.81, 1.78, 10.33], [5.92, 7.71, 0.26], [6.23, 6.69, 6.56], [7.93, 4.52, 0.91], [4.29, 9.56, 2.55], [7.02, 0.93, 2.41], [4.37, 4.31, 2.98], [9.37, 8.8, 9.56], [0.34, 4.87, 7.25], [1.25, 8.99, 10.71], [3.22, 7.36, 10.67], [7.69, 3.93, 8.99], [5.29, 1.77, 5.89], [2.3, 7.11, 6.44], [9.31, 9.65, 4.75], [10.71, 2.37, 9.07], [0.01, 1.13, 4.16], [3.83, 10.31, 5.85], [7.68, 6.84, 9.03], [9.36, 8.38, 6.71], [2.13, 5.67, 9.14], [6.28, 4.0, 6.69], [0.5, 3.66, 5.04], [2.26, 5.44, 3.94], [5.49, 5.0, 0.41], [10.78, 8.11, 3.39], [9.71, 2.25, 1.62], [8.16, 6.79, 4.38], [1.76, 10.27, 2.46], [5.18, 2.1, 0.7], [7.96, 0.79, 5.02], [8.49, 7.12, 0.89]], "Sn": [[6.44, 7.68, 4.68], [0.89, 6.46, 2.89], [4.66, 8.39, 9.64], [6.78, 6.18, 1.38], [8.54, 0.7, 1.0], [9.77, 5.45, 0.65], [9.65, 4.53, 5.76], [4.27, 6.74, 6.8], [0.11, 10.02, 9.33], [2.77, 8.95, 1.23], [2.1, 9.13, 6.86], [3.87, 5.25, 10.1], [3.22, 10.55, 3.96], [9.53, 7.16, 8.22], [0.52, 2.07, 0.41], [10.61, 2.9, 3.34], [8.77, 2.06, 8.55], [7.23, 2.51, 5.65], [3.53, 2.95, 1.88], [6.5, 3.38, 10.54], [5.38, 0.13, 1.46], [1.66, 5.25, 5.81], [8.51, 10.3, 6.53], [0.91, 4.09, 8.95], [5.45, 10.68, 7.15], [0.04, 10.15, 3.53], [7.57, 8.5, 10.29], [4.48, 3.07, 7.29]]}}, "density": {"method": "The volume that VASP's r²SCAN+rVV10 gave after the learned potential's quench.", "known_error": "It was 4% from the measured density (root mean square) in 45 oxide glasses and dense films.", "g_per_cm3": 6.19}, "thermal_conductivity": {"method": "Calculated by the harmonic theory of Allen and Feldman, in r²SCAN+rVV10 without spin, by our plane-wave PAW DFT code. That relaxed the cell's atoms again at its volume, to 0.003 eV/Å, and found its force constants by perturbation theory, at 500 eV and Γ. They were interpolated to 4×4×4 wavevectors, with the long-ranged forces of the Born charges. A mode's diffusivity sums its couplings to the others by the heat flux, and we gave that sum's delta function a Gaussian's standard deviation of 1.1 meV, which is four spacings of the lower half of the modes. The modes have Bose–Einstein statistics, and the structure is frozen at every temperature. Anharmonicity, the long free paths of sound waves, any electrons' heat and a film's interfaces are left out.", "known_error": "It usually reads low, and it failed its check on films. For about 55 bulk oxide glasses at room temperature, it gave a median 0.8 of the measured value, and 0.65 to 1.1 for eight in ten. About a quarter of those were measured as diffusivities, which we multiplied by our own heat capacities. For 19 oxide and nitride films the median was 0.8 too, but that range was 0.5 to 1.6, and it predicted the changes between one laboratory's films no better than assuming none. In–Zn and In–Ga–Zn oxides read 0.45 to 0.75, and no oxide of Hf or Zr could be checked. Other temperatures are nearly unchecked, and the cold values can be much lower still, as Si₃N₄'s was at 100 K.", "at_300_k_w_per_m_k": 0.816, "along_x_y_and_z_at_300_k_w_per_m_k": [0.87, 0.818, 0.76], "by_temperature_w_per_m_k": {"100 K": 0.431, "150 K": 0.584, "200 K": 0.691, "250 K": 0.764, "300 K": 0.816, "400 K": 0.879, "500 K": 0.914, "600 K": 0.935}}, "dielectric_response": {"method": "Perturbation theory in r²SCAN+rVV10 by our DFT code, on a shifted 2×2×2 mesh, with the ions' part from the harmonic modes at Γ. One soft mode can dominate that part in a cell.", "known_error": "These weren't themselves checked against measurements. In 356 oxide cells both constants were a median 2% above those of a method in VASP, whose static constant erred by about 25% against measured oxides. That one was 1.6 to 1.8 times too high for five of nine films with much La or Zr, and only 0.4 to 0.6 of the four highest measured constants, those of Nb₂O₅, SrTa₂O₆, LaLuO₃ and a bismuth borate.", "electronic_dielectric_constant": 4.14, "static_dielectric_constant": 13.7, "mean_born_charges_e": {"Ga": 3.11, "O": -2.05, "Sn": 4.09}}, "run_times": ["r²SCAN+rVV10 relaxation, perturbation theory with a field and Allen–Feldman sums in our DFT code (99 atoms): 768 s on 16 vCPUs (AMD EPYC)."]}